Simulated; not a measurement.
{"formula": "Ba2AlSn2F11", "space_group": "P3_2", "property": "relaxed structure and formation energy", "method": {"name": "r²SCAN", "program": "dft", "known_error": "On oxides and halides in our tests, it missed measured formation enthalpies by 0.07 eV per atom and volumes by 1% on average. Its competing phases and elements may have used any of our builds. Put on one zero, their energies agreed within 0.13 meV per atom in nine of ten, but about one magnetic run in fifty ended in another state."}, "notes": ["The values with spin–orbit coupling rest on a further run, with no atom moved. All the others leave it out.", "The hull is built from a list of measured and predicted phases of these elements, in the same method. Most of those were relaxed by a learned potential and then loosely by DFT, which in a few left the potential's cell as it was.", "A label such as Ba1 counts that element's sites, in the structure's order.", "The formation energy is relative to bcc Ba, fcc Al, grey Sn and F₂ molecules.", "The gap of a halide in r²SCAN is typically 25 to 35% too narrow, by our tests."], "caution": "Some of these results are doubtful; see the notes after them.", "values": {"formation_energy_eV_per_atom": -3.436, "energy_above_hull_meV_per_atom": 48, "cohesive_energy_eV_per_atom": 4.93, "band_gap_eV": 4.73, "gap_is_direct": false, "least_direct_gap_eV": 4.74, "density_g_per_cm3": 4.81, "volume_Å3_per_atom": 16.13, "magnetic_order": "none", "formation_energy_with_spin_orbit_eV_per_atom": -3.433, "band_gap_with_spin_orbit_eV": 4.7, "least_direct_gap_with_spin_orbit_eV": 4.7, "dimensions_of_bonding": 3, "is_polar": true, "nearest_neighbours_Å": {"Al–F": 1.77, "Sn–F": 2.03, "Ba–F": 2.57}, "neighbours": {"Ba1": "9 F at 2.57 to 3.00 Å [1 more F at 3.43 Å]", "Ba2": "8 F at 2.58 to 3.16 Å [1 more F at 3.29 Å]", "Al": "6 F at 1.77 to 1.93 Å [AlF₆ octahedron, angles 83 to 99°]", "Sn1": "5 F (3 at 2.10 to 2.16 and 2 at 2.49 to 2.74 Å) [1 more F at 3.05 Å]", "Sn2": "5 F (3 at 2.03 to 2.13 and 2 at 2.51 to 2.58 Å) [1 more F at 3.07 Å]", "F1": "1 Al at 1.79 Å, 1 Sn at 2.58 Å and 1 Ba at 2.63 Å", "F2 and F3": "1 Al at 1.77 to 1.80 Å and 1 Ba at 2.65 to 2.75 Å", "F4": "1 Al at 1.80 Å and 2 Ba at 2.67 and 2.69 Å", "F5": "1 Al at 1.83 Å, 1 Sn at 2.49 Å and 2 Ba at 2.78 and 3.16 Å", "F6": "1 Sn at 2.16 Å and 2 Ba at 2.64 and 2.68 Å", "F7": "1 Sn at 2.10 Å and 3 Ba (1 at 2.93, 1 at 3.00 and 1 at 3.15 Å)", "F8": "2 Sn at 2.16 and 2.51 Å (108° apart) and 2 Ba at 2.80 and 2.97 Å", "F9": "1 Sn at 2.03 Å and 1 Ba at 2.57 Å", "F10": "2 Sn at 2.13 and 2.74 Å and 1 Ba at 2.58 Å", "F11": "1 Al at 1.93 Å, 1 Sn at 2.13 Å (Al–F–Sn 109°) and 1 Ba at 2.85 Å"}, "shortest_distances_of_other_pairs_Å": {"Al–Sn": 3.32, "Sn–Sn": 3.61, "Ba–Al": 3.66, "Ba–Sn": 3.83}, "lowest_mixture_of_other_formulas": [{"formula": "Ba3Al2F12", "space_group": "Pnnm", "share_of_atoms": 0.531, "formation_energy_eV_per_atom": -4.107, "structure_is_from": "the Materials Project"}, {"formula": "SnF2", "space_group": "Pbcn", "share_of_atoms": 0.281, "formation_energy_eV_per_atom": -2.406, "structure_is_from": "our own calculations"}, {"formula": "BaSnF4", "space_group": "P4/nmm", "share_of_atoms": 0.188, "formation_energy_eV_per_atom": -3.338, "structure_is_from": "the Materials Project"}], "energy_above_that_mixture_meV_per_atom": 48}, "structure": {"cell": {"a": 7.75, "c": 14.889}, "sites": [["Ba", "3a", 0.038, 0.1822, 0], ["Ba", "3a", 0.4735, 0.1171, 0.807], ["Al", "3a", 0.1395, 0.4988, 0.2568], ["Sn", "3a", 0.1046, 0.4025, 0.7457], ["Sn", "3a", 0.3268, 0.2646, 0.5511], ["F", "3a", 0.0674, 0.3497, 0.1573], ["F", "3a", 0.1615, 0.3117, 0.3193], ["F", "3a", 0.2321, 0.604, 0.5624], ["F", "3a", 0.1518, 0.6222, 0.3607], ["F", "3a", 0.0856, 0.6797, 0.2037], ["F", "3a", 0.3227, 0.0887, 0.9689], ["F", "3a", 0.2525, 0.1056, 0.1482], ["F", "3a", 0.2137, 0.2023, 0.712], ["F", "3a", 0.4891, 0.0373, 0.278], ["F", "3a", 0.5416, 0.3311, 0.4483], ["F", "3a", 0.4866, 0.1425, 0.6157]], "relaxed_in": "r²SCAN", "before_relaxation": {"source": "a calculated one from the Materials Project", "space_group": "P3_2", "cell": {"a": 7.828, "c": 15.5}, "sites": [["Ba", "3a", 0.0257, 0.2111, 0], ["Ba", "3a", 0.5188, 0.1451, 0.8045], ["Al", "3a", 0.1456, 0.502, 0.2538], ["Sn", "3a", 0.0755, 0.4056, 0.7257], ["Sn", "3a", 0.3356, 0.252, 0.565], ["F", "3a", 0.0645, 0.3762, 0.1508], ["F", "3a", 0.0917, 0.2597, 0.3025], ["F", "3a", 0.1712, 0.5999, 0.5723], ["F", "3a", 0.1772, 0.6045, 0.3622], ["F", "3a", 0.178, 0.7317, 0.2105], ["F", "3a", 0.247, 0.0441, 0.9406], ["F", "3a", 0.2563, 0.139, 0.1109], ["F", "3a", 0.3328, 0.2897, 0.7034], ["F", "3a", 0.5046, 0.1391, 0.2377], ["F", "3a", 0.5198, 0.344, 0.4029], ["F", "3a", 0.5331, 0.1297, 0.6041]]}}, "notes_on_the_results": {"notes": ["DFT reaches this structure both by itself and after a learned potential has taken the relaxation's first steps. No distortion of lower symmetry was looked for, except any that an order of spins or orbitals brings, so the crystal may be unstable against one.", "The crystal's relaxation moved far from the starting structure.", "Through its 9 F, Ba1 shares a face with 1 Sn, edges with 2 Ba, 1 Al and 1 Sn, and corners with 4 Ba, 2 Al and 3 Sn. Through its 8 F, Ba2 shares edges with 2 Ba, 1 Al and 3 Sn, and corners with 2 Ba, 2 Al and 2 Sn. Through its 6 F, Al shares edges with 2 Ba and 1 Sn, and corners with 4 Ba and 1 Sn. Through its 5 F, Sn1 shares a face with 1 Ba, edges with 3 Ba, and corners with 1 Ba, 1 Al and 2 Sn (Sn–F–Sn 95 to 108°). Through its 5 F, Sn2 shares edges with 1 Ba and 1 Al, and corners with 4 Ba and 2 Sn (Sn–F–Sn 95 to 108°).", "The SnF₂ in the mixture lies 4 meV per atom below a measured form, which is in space group C2/c (COD 1523455).", "No moments survive from a start with parallel spins.", "The band gap is indirect, from a point near k = (0.13, 0.07, 0.33) to M. The least direct gap lies at a point near k = (0.38, −0.02, 0.19). Here k is in the reciprocal axes of the conventional cell."]}, "run_times": {"relaxation_and_ground_state": ["The learned potential PET-MAD, first guess at the structure, which DFT may not use (48 atoms): 24 s on 4 vCPUs (Intel Xeon).", "r²SCAN single point, 3 runs (48 atoms): from 21 s (18 k-points, spin-polarised) to 56 s (75 k-points) on 16 vCPUs, summing to 1.7 min.", "r²SCAN single point (48 atoms, 9 k-points): 33 s on 4 vCPUs (Intel Xeon).", "r²SCAN relaxation, 2 runs (48 atoms): 56 s (9 k-points, 15 steps) and 58 s (18 k-points, 12 steps) on 16 vCPUs (Intel Xeon).", "r²SCAN single point with band energies, 3 runs (48 atoms, 18 k-points): from 26 s (bands at 39 k-points) to 42 s (bands at 48 k-points) on 16 vCPUs, summing to 1.8 min.", "r²SCAN+SOC single point with band energies (48 atoms, 9 k-points, bands at 10 k-points): 66 s on 16 vCPUs (Intel Xeon).", "Together these used 1.8 vCPU-hours."]}}